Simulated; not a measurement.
{"formula": "SrCr2(P2O7)2", "space_group": "P-1", "property": "orbital make-up of the electronic states", "method": {"name": "r²SCAN+U (U = 1 eV on Cr), with Löwdin's projections of the states", "program": "our DFT code", "known_error": "In our tests on eleven compounds of Cr to Ni, VASP's U, which acts on other orbitals than our DFT code's, gave the d states 1 to 9 points more of the valence edge, in one made the lowest empty state another band's, and moved the d states' centre up by up to 0.4 eV and the anion's p down by up to 0.6 in the five where those were compared, while another choice of orbitals often changes a share by 10 to 60% of itself."}, "notes": ["Our DFT code projects the states on free atoms' orbitals, made orthogonal by Löwdin's method, and our own script averages over energy, so counts and shares are approximate.", "A shell's centre is the mean energy of the middle 80% of its filled states, over all its element's atoms, and its marks are the means around their 10% and 90% points. Its count includes its share of the bonds, so a formally empty shell has one too.", "What a shell has below the lowest energy that is counted, as in the 2s bands of N, O and F, is left out, so its count can be short.", "Energies are from the valence-band top, and states are counted down to −12 eV. A shell may have gaps between its marks, so its centre is a mean and needn't be a level. Weight in a distant band can pull a mark far out, and the centre too.", "The U lowers the filled states of the shell that it acts on and raises the empty ones, so these figures depend on its size.", "The shares of the highest filled and the lowest empty state are means over any states that are degenerate with them. Those within 0.3 eV can differ, since a flatter band nearby can outweigh that state.", "The rest of the states lies in shells that aren't named, such as most elements' outer s, or in no orbital, as between the atoms. Most metals' empty p shells aren't projected on, so their neighbours' counts and shares take in part of that weight.", "The empty d shell of Sr is projected on for the shares, and not for the counts.", "The d shell of Sr is wide enough to take in part of the neighbours' states, so its weight in the filled states can be too high.", "The remaining notes are on the crystal's structure and ground state.", "In our tests on oxides, the gap in r²SCAN with a U missed measured ones by 0.5 eV on average, and was about as often too wide as too narrow.", "r²SCAN+U can choose the wrong magnetic order, or give one to a crystal that really has none."], "caution": "The crystal's structure or ground state is in some doubt; see the notes after the results.", "structure": {"cell": {"a": 4.777, "b": 7.084, "c": 7.736, "alpha": 90.43, "beta": 92.16, "gamma": 106.69}, "sites": [["Sr", "1a", 0, 0, 0], ["Cr", "1b", 0, 0, 0.5], ["Cr", "1e", 0.5, 0.5, 0], ["P", "2i", 0.0378, 0.6229, 0.7557], ["P", "2i", 0.3813, 0.7644, 0.304], ["O", "2i", 0.0967, 0.8152, 0.6619], ["O", "2i", 0.1139, 0.3539, 0.0768], ["O", "2i", 0.1775, 0.8968, 0.2985], ["O", "2i", 0.1887, 0.5477, 0.3549], ["O", "2i", 0.316, 0.5672, 0.7897], ["O", "2i", 0.3795, 0.1856, 0.5587], ["O", "2i", 0.4859, 0.7541, 0.1182]], "relaxed_in": "r²SCAN+U (U = 1 eV on Cr)", "starting_structure": "a guess, made by putting other elements into another crystal's structure, and relaxing or resizing it with learned potentials"}, "values": {"filled_shells": {"Cr 3d": {"electrons_per_atom": 4.0, "centre_eV": -2.41, "lower_mark_eV": -6.2, "upper_mark_eV": -0.3}, "P 3p": {"electrons_per_atom": 1.1, "centre_eV": -6.27, "lower_mark_eV": -9.6, "upper_mark_eV": -3.0}, "O 2p": {"electrons_per_atom": 5.0, "centre_eV": -3.89, "lower_mark_eV": -7.5, "upper_mark_eV": -1.5}}, "shares_within_0.3_eV_of_the_valence_band_top_percent": {"Cr 3d": 50, "O 2p": 46, "P 3p": 1, "the rest": 3}, "shares_within_0.3_eV_of_the_conduction_band_bottom_percent": {"Cr 3d": 71, "O 2p": 13, "P 3p": 2, "the rest": 13}, "shares_of_the_highest_filled_state_percent": {"O 2p": 49, "Cr 3d": 48, "the rest": 3}, "shares_of_the_lowest_empty_state_percent": {"Cr 3d": 72, "O 2p": 10, "P 3p": 3, "the rest": 15}, "other_spins_edge_below_the_valence_band_top_eV": 1.06, "other_spins_edge_above_the_conduction_band_bottom_eV": 1.07, "top_and_bottom_have_opposite_spins": false}, "ground_state": {"method": "r²SCAN+U", "program": "our DFT code", "energy_above_hull_meV_per_atom": 0, "magnetic_order": "ferromagnetic", "kind_of_order_is_decided_in_this_method": false}, "notes_on_the_results": {"notes": ["The remaining notes are on the crystal's structure and ground state.", "The magnetic order is undecided, since the lowest states are too close to rank with confidence.", "The gap depends on the order: in r²SCAN+U and on the same k-points, another state, with opposed spins and no net moment, has a gap that is 0.24 eV wider."]}, "run_times": {"this_property": ["Our DFT code, r²SCAN+U single point with density of states, 2 runs (21 atoms, 96 k-points, 672-point k-mesh for the density of states, spin-polarised): 2.0 to 2.3 min each on 16 vCPUs (AMD EPYC).", "Of these, the runs added for the analysis of the shells (methods run: r²SCAN+U) used 32 vCPU-minutes.", "Of these, the runs added for the analysis of the band edges (methods run: r²SCAN+U) used 36 vCPU-minutes.", "A calculation may also rest on runs that weren't added for it."]}}